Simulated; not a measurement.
{"formula": "CrH", "space_group": "P6_3/mmc", "property": "the elastic constants, and the bulk, shear and Young's moduli", "method": {"name": "small strains, starting from the crystal as relaxed in r²SCAN+D4", "program": "our DFT code", "run_in": "r²SCAN+D4", "as_run": ["The moduli are worked out from a single magnetic domain's constants, which have less symmetry than the printed average.", "Our DFT code strained the relaxed crystal, in r²SCAN+D4."], "in_general": "The cell is strained slightly along each independent direction, its atoms are relaxed, and the elastic constants are read from the stresses, in the ground state's own method and magnetic order. The moduli are Hill's means for a dense polycrystal at 0 K. They say how a perfect crystal gives at first, and nothing of when it yields or breaks. Our DFT code, VASP or ABINIT gives the forces and stresses, and our own scripts fit the constants to them. Outside our DFT code they also relax the atoms, and they correct VASP's stress for its cutoff."}, "notes": ["Our DFT code strained the relaxed crystal, in r²SCAN+D4."], "structure": {"cell": {"a": 2.802, "c": 4.519}, "sites": [["Cr", "2c", "1/3", "2/3", 0.25], ["H", "2a", 0, 0, 0]], "relaxed_in": "r²SCAN+D4", "starting_structure": "a calculated one from the Alexandria database"}, "values": {"bulk_modulus_in_GPa": 89, "shear_modulus_in_GPa": 96, "Young's_modulus_in_GPa": 213}, "notes_on_the_results": {"notes": ["Elastic constants in GPa (atoms relaxed under strains of about 2%, x along a and y in the plane of a and b, averaged over magnetic domains): C₁₁ = 217, C₁₂ = 7.9, C₁₃ = 37.8, C₃₃ = 203, C₄₄ = 114.", "A polycrystal, by Hill's mean: bulk modulus 89.1 GPa, shear modulus 96.4 GPa, Young's modulus 213 GPa, Poisson's ratio 0.10. The moduli are worked out from a single magnetic domain's constants, which have less symmetry than the printed average.", "A scan of these strained cells with the program dftd4 found no sharp step in D4."]}, "run_times": {"this_calculation": ["Our DFT code, r²SCAN+D4 relaxation in a fixed cell for the elastic constants, 7 runs (8 atoms, 5,040 k-points, spin-polarised): from 52 s (2 steps) to 4.9 min (3 steps) on 16 vCPUs (AMD EPYC), summing to 13 min.", "dftd4, D4 dispersion coefficients under strain (8 atoms): 1 s on 4 vCPUs (Intel Xeon).", "Together these used 3.5 vCPU-hours."]}}